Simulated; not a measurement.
{"formula": "BaCa2SnI8", "space_group": "P2/m", "property": "Bader charges", "method": {"name": "r²SCAN+rVV10, with Bader's analysis of the density", "program": "our DFT code", "known_error": "In our tests on over 100 crystals, our DFT code's and VASP's mean charges of an element differed by 0.01 e in the median, and by about 0.3 e at most, in perchlorates, where our DFT code's match a calculation with all the electrons."}, "notes": ["Sites are numbered by element in the order of the structure's list, and are given only where an element's atoms differ by 0.05 e or more.", "A Bader charge is not an oxidation state: in a salt it's usually smaller, and in an alloy it also counts how the atoms share the space.", "Our own script averages the atoms' charges, and gives any maximum of the density on a bond between two like atoms of a non-metal or metalloid to those atoms.", "The values leave out spin–orbit coupling.", "The remaining notes are on the crystal's structure and ground state.", "The gap of a halide in r²SCAN+rVV10 is typically 25 to 35% too narrow, by our tests.", "With spin–orbit coupling a gap in r²SCAN+rVV10 is usually too narrow, so it needn't be nearer the real one than the gap without."], "structure": {"cell": {"a": 7.23, "b": 9.431, "c": 7.69, "beta": 90.11}, "sites": [["Ba", "1a", 0, 0, 0], ["Ca", "2l", 0.5, 0.2571, 0.5], ["Sn", "1b", 0, 0.5, 0], ["I", "2m", 0.2626, 0, 0.6331], ["I", "2n", 0.2494, 0.5, 0.6524], ["I", "4o", 0.2642, 0.2672, 0.159]], "relaxed_in": "r²SCAN+rVV10", "starting_structure": "a calculated one from the Alexandria database"}, "values": {"mean_charges_e": {"Ba": 1.51, "Ca": 1.54, "Sn": 1.02, "I": -0.7}, "charges_of_unlike_sites_e": {"I1": -0.77, "I2": -0.69, "I3": -0.67}, "mean_basin_volumes_Å3": {"Ba": 29.1, "Ca": 14.9, "Sn": 25.4, "I": 54.1}}, "ground_state": {"method": "r²SCAN+rVV10", "program": "our DFT code", "energy_above_hull_meV_per_atom": 67, "magnetic_order": "none"}, "run_times": {"this_property": ["Our DFT code, r²SCAN+rVV10 single point with Bader charges (12 atoms, 72 k-points): 19 s on 16 vCPUs (Intel Xeon)."]}}